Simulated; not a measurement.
{"formula": "TaFe2Ru", "space_group": "F-43m", "property": "magnetic ground state among collinear orders", "method": {"name": "r²SCAN", "program": "dft", "known_error": "On metals of V to Ni other than oxides and halides in our tests, it told rightly whether a magnet has a net moment or is an antiferromagnet in 82 of 96, made strong magnets' net moments 14% too large on average, and gave moments to 13 of 22 that have no magnetic order. Its competing phases and elements may have used any of our builds. Put on one zero, their energies agreed within 0.13 meV per atom in nine of ten, but about one magnetic run in fifty ended in another state."}, "notes": ["The moments are spins alone, and a site's is that within a sphere whose radius is about 0.4 of its atom's shortest bond.", "A label such as Fe1 counts that element's sites, in the structure's order.", "The values with spin–orbit coupling rest on a further run, with no atom moved and the spins started along c. All the others leave it out.", "The polarisation is averaged over about 0.1 eV.", "Moments that are too large can reverse the polarisation's sign, as they do in iron.", "r²SCAN puts the magnetic metals Cr, Fe and Co too low in energy beside many of their compounds, so one that has been made can seem unstable, most of all where that element is among its competing phases.", "In our tests r²SCAN made most magnetic metals' net moments too large, a few by over half. A weak moment can be several times too large, and even a large one may not be real."], "caution": "Some of these results are doubtful; see the notes after them.", "values": {"magnetic_order": "ferromagnetic", "kind_of_order_is_decided_in_this_method": true, "net_moment_μB_per_formula_unit": 4.95, "magnetisation_T": 1.05, "site_moments_μB": {"Ta": -0.29, "Fe1": 3.17, "Fe2": 1.97, "Ru": 0.57}, "spin_polarisation_at_fermi_level_percent": 3, "with_spin_orbit": {"sizes_of_spin_moments_μB": {"Ta": 0.29, "Fe": {"from": 1.98, "to": 3.17}, "Ru": 0.57}, "net_spin_moment_μB_per_formula_unit": 4.97}, "without_it_on_the_same_k_points": {"sizes_of_spin_moments_μB": {"Ta": 0.29, "Fe": {"from": 1.97, "to": 3.17}, "Ru": 0.57}, "net_spin_moment_μB_per_formula_unit": 4.95}, "list_of_orders": [{"order": "parallel spins", "energy_meV_per_magnetic_atom": 0}, {"order": "spins opposed in 1/4 of the Fe1–Fe2 pairs at 2.61 Å, half of the Fe1–Fe1 pairs at 4.27 Å and 7/12 of the Fe1–Fe2 pairs at 5.01 Å", "energy_meV_per_magnetic_atom": 169}, {"order": "spins opposed in 1/4 of the Fe1–Fe2 pairs at 2.61 Å, half of the Fe1–Fe1 pairs at 4.27 Å and 3/4 of the Fe1–Fe2 pairs at 5.01 Å", "energy_meV_per_magnetic_atom": 174}, {"order": "spins opposed in all of the Fe1–Fe2 pairs at 2.61 Å, none of the Fe1–Fe1 pairs at 4.27 Å and all of the Fe1–Fe2 pairs at 5.01 Å", "energy_meV_per_magnetic_atom": 534}]}, "structure": {"cell": {"a": 6.038}, "sites": [["Ta", "4a", 0, 0, 0], ["Fe", "4b", 0.5, 0.5, 0.5], ["Fe", "4c", 0.25, 0.25, 0.25], ["Ru", "4d", 0.75, 0.75, 0.75]], "relaxed_in": "r²SCAN", "starting_structure": "a calculated one from the Open Quantum Materials Database"}, "ground_state": {"method": "r²SCAN", "program": "dft", "energy_above_hull_meV_per_atom": 66}, "notes_on_the_results": {"notes": ["By their coarse meshes of k-points, the list's energies can be several meV off.", "The opposed moments on Ta are too small to count in the order's name, and over 0.5 μB they would make it ferrimagnetic.", "This is the lowest state found from 16 collinear starts. The list's distances and energies, per Fe, are from rougher runs with fewer k-points, on the structure relaxed from parallel spins. With the two compared states relaxed and with the full k-points, the best other state (spins opposed in 1/4 of the Fe1–Fe2 pairs at 2.61 Å, half of Fe1–Fe1 at 4.27 Å and 3/4 of Fe1–Fe2 at 5.01 Å) lies 166 meV per Fe higher. The list leaves out further states, from +191 up."]}}